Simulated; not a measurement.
{"series": "the dangling bond left at site 106 in a stack of SiO₂ on Si(001) (model 3), and in stacks of the same bonding, by the channel's share of Ge", "what_changes": "the channel's share of Ge", "about": "These values are gathered from the members' own records, and the series may have further members that aren't given here. A pair of members is compared in the methods that have both. The methods disagree on it if two put it in opposite orders, each by more than any stated margin, and it's otherwise too close to tell if one is within that margin. Signs are counted likewise. A percentage is null where the mean size is within the margin. Agreement between methods doesn't show that they're right.", "quantities": [{"quantity": "the level +1/0, in eV over the valence edge that each member names", "methods_and_checks": [{"for": ["0%: a dangling bond on Si, backed by three Si (a centre of the Pb family), 0.9 Å into the Si from interface 1, Si(001) under SiO₂ (at H106), from the valence edge of Si"], "about": "Plane-wave PAW DFT, with waves that fade out about a cutoff of 510 eV and end at 561, the one k-point (¼, ¼, ¼) and 0.01 eV of Gaussian smearing. The meta-GGA r²SCAN and the screened hybrid HSE06 each relaxed all the atoms, at a fixed lattice. Each cell is a periodic stack of 200 to 350 atoms or so, and a charge's images are corrected for in a model of layered dielectrics. Each charge has the lowest form that a search found near that site with the charge kept at the defect. Where a level lies outside the stack's gap, one of its charges is only metastable, and may lie several eV over a form that gives its carrier to the bands. A layer's band edges are calculated apart, in the same functional on a k-mesh, and lined up by the potential at its inner atoms. They are the bulk material's, and lack a thin layer's confinement, though a monolayer's are those of the lone sheet. A crystal's have r²SCAN's shift from spin–orbit coupling, which nothing else has, and a glass's lie in the tails of its bands. Against 10 measured levels of dangling bonds at Si and SiC under SiO₂, HSE06 was 0.58 eV off on average (28% of the gap). That failed our check, as it did no better between like cases than predicting no change. On Si its +1/0 levels were on average 0.31 eV too low (28%), and its 0/−1 levels 0.13 eV too high (12%). On SiC those of a C adatom over a second-layer C, which may not be the measured centre, were 2.01 eV too high (62%). Against 46 measured levels of main-group defects in bulk crystals, placed in the middle of such stacks' channels, HSE06 gave a value for 43, and was 0.13 eV off on average (7% of the gap). That missed our marks, but beat predicting no change between like cases. Against 24 measured levels of transition metals placed likewise, HSE06 was 0.18 eV off on average (13% of the gap). That passed our check. Against 9 measured levels in insulators, which are less surely assigned, HSE06 gave a value for 7, and was 0.54 eV off on average (8% of the insulator's calculated gap), mostly too low. That missed our marks, but beat predicting no change between like cases. Against 36 measured valence offsets at insulators, HSE06 was 0.73 eV off on average (36% of their size), mostly too low. That missed our marks, but beat predicting no change between like cases. HSE06's isotropic hyperfine couplings were a median of 22% from 9 measured ones. That missed our marks, but beat predicting no change between like cases. On SiO₂ on Si(001) (model 3): The disorder of so small a cell leaves a built-in field of about 0.5 V/nm in the film, in HSE06, which shifts its levels with depth."}, {"for": ["25%: a dangling bond on Si, backed by two Si and one Ge (a centre of the Pb family), 0.9 Å into the Si₀.₇₅Ge₀.₂₅ from interface 1, strained Si₀.₇₅Ge₀.₂₅(001) under SiO₂ (at H106), from the valence edge of Si₀.₇₅Ge₀.₂₅"], "about": "Plane-wave PAW DFT, with waves that fade out about a cutoff of 510 eV and end at 561, the one k-point (¼, ¼, ¼) and 0.01 eV of Gaussian smearing. The meta-GGA r²SCAN and the screened hybrid HSE06 each relaxed all the atoms, at a fixed lattice. Each cell is a periodic stack of 200 to 350 atoms or so, and a charge's images are corrected for in a model of layered dielectrics. Each charge has the lowest form that a search found near that site with the charge kept at the defect. Where a level lies outside the stack's gap, one of its charges is only metastable, and may lie several eV over a form that gives its carrier to the bands. A layer's band edges are calculated apart, in the same functional on a k-mesh, and lined up by the potential at its inner atoms. They are the bulk material's, and lack a thin layer's confinement, though a monolayer's are those of the lone sheet. A crystal's have r²SCAN's shift from spin–orbit coupling, which nothing else has, and a glass's lie in the tails of its bands. Against 10 measured levels of dangling bonds at Si and SiC under SiO₂, HSE06 was 0.58 eV off on average (28% of the gap). That failed our check, as it did no better between like cases than predicting no change. On Si its +1/0 levels were on average 0.31 eV too low (28%), and its 0/−1 levels 0.13 eV too high (12%). On SiC those of a C adatom over a second-layer C, which may not be the measured centre, were 2.01 eV too high (62%). Against 46 measured levels of main-group defects in bulk crystals, placed in the middle of such stacks' channels, HSE06 gave a value for 43, and was 0.13 eV off on average (7% of the gap). That missed our marks, but beat predicting no change between like cases. Against 24 measured levels of transition metals placed likewise, HSE06 was 0.18 eV off on average (13% of the gap). That passed our check. Against 9 measured levels in insulators, which are less surely assigned, HSE06 gave a value for 7, and was 0.54 eV off on average (8% of the insulator's calculated gap), mostly too low. That missed our marks, but beat predicting no change between like cases. Against 36 measured valence offsets at insulators, HSE06 was 0.73 eV off on average (36% of their size), mostly too low. That missed our marks, but beat predicting no change between like cases. HSE06's isotropic hyperfine couplings were a median of 22% from 9 measured ones. That missed our marks, but beat predicting no change between like cases. On SiO₂ on strained Si₀.₇₅Ge₀.₂₅(001): The disorder of so small a cell leaves a built-in field of about 0.5 V/nm in the film, in HSE06, which shifts its levels with depth. The alloy's order has two planes of pure Si and two of half Ge in turn, which a trend with depth will follow. The three planes beside interface 2 have no Ge."}, {"for": ["50%: a dangling bond on Si, backed by two Si and one Ge (a centre of the Pb family), 0.9 Å into the Si₀.₅Ge₀.₅ from interface 1, strained Si₀.₅Ge₀.₅(001) under SiO₂ (at H106), from the valence edge of Si₀.₅Ge₀.₅"], "about": "Plane-wave PAW DFT, with waves that fade out about a cutoff of 510 eV and end at 561, the one k-point (¼, ¼, ¼) and 0.01 eV of Gaussian smearing. The meta-GGA r²SCAN and the screened hybrid HSE06 each relaxed all the atoms, at a fixed lattice. Each cell is a periodic stack of 200 to 350 atoms or so, and a charge's images are corrected for in a model of layered dielectrics. Each charge has the lowest form that a search found near that site with the charge kept at the defect. Where a level lies outside the stack's gap, one of its charges is only metastable, and may lie several eV over a form that gives its carrier to the bands. A layer's band edges are calculated apart, in the same functional on a k-mesh, and lined up by the potential at its inner atoms. They are the bulk material's, and lack a thin layer's confinement, though a monolayer's are those of the lone sheet. A crystal's have r²SCAN's shift from spin–orbit coupling, which nothing else has, and a glass's lie in the tails of its bands. Against 10 measured levels of dangling bonds at Si and SiC under SiO₂, HSE06 was 0.58 eV off on average (28% of the gap). That failed our check, as it did no better between like cases than predicting no change. On Si its +1/0 levels were on average 0.31 eV too low (28%), and its 0/−1 levels 0.13 eV too high (12%). On SiC those of a C adatom over a second-layer C, which may not be the measured centre, were 2.01 eV too high (62%). Against 46 measured levels of main-group defects in bulk crystals, placed in the middle of such stacks' channels, HSE06 gave a value for 43, and was 0.13 eV off on average (7% of the gap). That missed our marks, but beat predicting no change between like cases. Against 24 measured levels of transition metals placed likewise, HSE06 was 0.18 eV off on average (13% of the gap). That passed our check. Against 9 measured levels in insulators, which are less surely assigned, HSE06 gave a value for 7, and was 0.54 eV off on average (8% of the insulator's calculated gap), mostly too low. That missed our marks, but beat predicting no change between like cases. Against 36 measured valence offsets at insulators, HSE06 was 0.73 eV off on average (36% of their size), mostly too low. That missed our marks, but beat predicting no change between like cases. HSE06's isotropic hyperfine couplings were a median of 22% from 9 measured ones. That missed our marks, but beat predicting no change between like cases. On SiO₂ on strained Si₀.₅Ge₀.₅(001): The disorder of so small a cell leaves a built-in field of about 0.5 V/nm in the film, in HSE06, which shifts its levels with depth."}], "members": [{"member": "0%: a dangling bond on Si, backed by three Si (a centre of the Pb family), 0.9 Å into the Si from interface 1, Si(001) under SiO₂ (at H106), from the valence edge of Si", "HSE06": -0.01, "HISS": 0.08, "TASK": -0.31, "r²SCAN": -0.15}, {"member": "25%: a dangling bond on Si, backed by two Si and one Ge (a centre of the Pb family), 0.9 Å into the Si₀.₇₅Ge₀.₂₅ from interface 1, strained Si₀.₇₅Ge₀.₂₅(001) under SiO₂ (at H106), from the valence edge of Si₀.₇₅Ge₀.₂₅", "HSE06": -0.21, "HISS": -0.15, "TASK": -0.48, "r²SCAN": -0.28}, {"member": "50%: a dangling bond on Si, backed by two Si and one Ge (a centre of the Pb family), 0.9 Å into the Si₀.₅Ge₀.₅ from interface 1, strained Si₀.₅Ge₀.₅(001) under SiO₂ (at H106), from the valence edge of Si₀.₅Ge₀.₅", "HSE06": -0.37, "HISS": -0.34, "TASK": -0.56}], "agreement": {"margin": 0.05, "HISS against HSE06": {"on_each_member's_sign": {"agree": 2, "disagree": 0, "too_close_to_tell": 1}, "on_each_pair's_order": {"agree": 3, "disagree": 0}, "mean_difference": 0.06, "mean_absolute_difference_as_percent_of_the_mean_size": 30.5, "mean_absolute_difference_in_changes_between_members_as_percent_of_their_mean_size": 16.7}, "TASK against HSE06": {"on_each_member's_sign": {"agree": 2, "disagree": 0, "too_close_to_tell": 1}, "on_each_pair's_order": {"agree": 3, "disagree": 0}, "mean_difference": -0.253, "mean_absolute_difference_as_percent_of_the_mean_size": 128.8, "mean_absolute_difference_in_changes_between_members_as_percent_of_their_mean_size": 30.6}, "r²SCAN against HSE06": {"on_each_member's_sign": {"agree": 1, "disagree": 0, "too_close_to_tell": 1}, "on_each_pair's_order": {"agree": 1, "disagree": 0}, "mean_difference": -0.105, "mean_absolute_difference_as_percent_of_the_mean_size": 95.5, "mean_absolute_difference_in_changes_between_members_as_percent_of_their_mean_size": 35.0}}}, {"quantity": "the level 0/−1, in eV over the valence edge that each member names", "methods_and_checks": [{"for": ["0%: a dangling bond on Si, backed by three Si (a centre of the Pb family), 0.9 Å into the Si from interface 1, Si(001) under SiO₂ (at H106), from the valence edge of Si"], "about": "Plane-wave PAW DFT, with waves that fade out about a cutoff of 510 eV and end at 561, the one k-point (¼, ¼, ¼) and 0.01 eV of Gaussian smearing. The meta-GGA r²SCAN and the screened hybrid HSE06 each relaxed all the atoms, at a fixed lattice. Each cell is a periodic stack of 200 to 350 atoms or so, and a charge's images are corrected for in a model of layered dielectrics. Each charge has the lowest form that a search found near that site with the charge kept at the defect. Where a level lies outside the stack's gap, one of its charges is only metastable, and may lie several eV over a form that gives its carrier to the bands. A layer's band edges are calculated apart, in the same functional on a k-mesh, and lined up by the potential at its inner atoms. They are the bulk material's, and lack a thin layer's confinement, though a monolayer's are those of the lone sheet. A crystal's have r²SCAN's shift from spin–orbit coupling, which nothing else has, and a glass's lie in the tails of its bands. Against 10 measured levels of dangling bonds at Si and SiC under SiO₂, HSE06 was 0.58 eV off on average (28% of the gap). That failed our check, as it did no better between like cases than predicting no change. On Si its +1/0 levels were on average 0.31 eV too low (28%), and its 0/−1 levels 0.13 eV too high (12%). On SiC those of a C adatom over a second-layer C, which may not be the measured centre, were 2.01 eV too high (62%). Against 46 measured levels of main-group defects in bulk crystals, placed in the middle of such stacks' channels, HSE06 gave a value for 43, and was 0.13 eV off on average (7% of the gap). That missed our marks, but beat predicting no change between like cases. Against 24 measured levels of transition metals placed likewise, HSE06 was 0.18 eV off on average (13% of the gap). That passed our check. Against 9 measured levels in insulators, which are less surely assigned, HSE06 gave a value for 7, and was 0.54 eV off on average (8% of the insulator's calculated gap), mostly too low. That missed our marks, but beat predicting no change between like cases. Against 36 measured valence offsets at insulators, HSE06 was 0.73 eV off on average (36% of their size), mostly too low. That missed our marks, but beat predicting no change between like cases. HSE06's isotropic hyperfine couplings were a median of 22% from 9 measured ones. That missed our marks, but beat predicting no change between like cases. On SiO₂ on Si(001) (model 3): The disorder of so small a cell leaves a built-in field of about 0.5 V/nm in the film, in HSE06, which shifts its levels with depth."}, {"for": ["25%: a dangling bond on Si, backed by two Si and one Ge (a centre of the Pb family), 0.9 Å into the Si₀.₇₅Ge₀.₂₅ from interface 1, strained Si₀.₇₅Ge₀.₂₅(001) under SiO₂ (at H106), from the valence edge of Si₀.₇₅Ge₀.₂₅"], "about": "Plane-wave PAW DFT, with waves that fade out about a cutoff of 510 eV and end at 561, the one k-point (¼, ¼, ¼) and 0.01 eV of Gaussian smearing. The meta-GGA r²SCAN and the screened hybrid HSE06 each relaxed all the atoms, at a fixed lattice. Each cell is a periodic stack of 200 to 350 atoms or so, and a charge's images are corrected for in a model of layered dielectrics. Each charge has the lowest form that a search found near that site with the charge kept at the defect. Where a level lies outside the stack's gap, one of its charges is only metastable, and may lie several eV over a form that gives its carrier to the bands. A layer's band edges are calculated apart, in the same functional on a k-mesh, and lined up by the potential at its inner atoms. They are the bulk material's, and lack a thin layer's confinement, though a monolayer's are those of the lone sheet. A crystal's have r²SCAN's shift from spin–orbit coupling, which nothing else has, and a glass's lie in the tails of its bands. Against 10 measured levels of dangling bonds at Si and SiC under SiO₂, HSE06 was 0.58 eV off on average (28% of the gap). That failed our check, as it did no better between like cases than predicting no change. On Si its +1/0 levels were on average 0.31 eV too low (28%), and its 0/−1 levels 0.13 eV too high (12%). On SiC those of a C adatom over a second-layer C, which may not be the measured centre, were 2.01 eV too high (62%). Against 46 measured levels of main-group defects in bulk crystals, placed in the middle of such stacks' channels, HSE06 gave a value for 43, and was 0.13 eV off on average (7% of the gap). That missed our marks, but beat predicting no change between like cases. Against 24 measured levels of transition metals placed likewise, HSE06 was 0.18 eV off on average (13% of the gap). That passed our check. Against 9 measured levels in insulators, which are less surely assigned, HSE06 gave a value for 7, and was 0.54 eV off on average (8% of the insulator's calculated gap), mostly too low. That missed our marks, but beat predicting no change between like cases. Against 36 measured valence offsets at insulators, HSE06 was 0.73 eV off on average (36% of their size), mostly too low. That missed our marks, but beat predicting no change between like cases. HSE06's isotropic hyperfine couplings were a median of 22% from 9 measured ones. That missed our marks, but beat predicting no change between like cases. On SiO₂ on strained Si₀.₇₅Ge₀.₂₅(001): The disorder of so small a cell leaves a built-in field of about 0.5 V/nm in the film, in HSE06, which shifts its levels with depth. The alloy's order has two planes of pure Si and two of half Ge in turn, which a trend with depth will follow. The three planes beside interface 2 have no Ge."}, {"for": ["50%: a dangling bond on Si, backed by two Si and one Ge (a centre of the Pb family), 0.9 Å into the Si₀.₅Ge₀.₅ from interface 1, strained Si₀.₅Ge₀.₅(001) under SiO₂ (at H106), from the valence edge of Si₀.₅Ge₀.₅"], "about": "Plane-wave PAW DFT, with waves that fade out about a cutoff of 510 eV and end at 561, the one k-point (¼, ¼, ¼) and 0.01 eV of Gaussian smearing. The meta-GGA r²SCAN and the screened hybrid HSE06 each relaxed all the atoms, at a fixed lattice. Each cell is a periodic stack of 200 to 350 atoms or so, and a charge's images are corrected for in a model of layered dielectrics. Each charge has the lowest form that a search found near that site with the charge kept at the defect. Where a level lies outside the stack's gap, one of its charges is only metastable, and may lie several eV over a form that gives its carrier to the bands. A layer's band edges are calculated apart, in the same functional on a k-mesh, and lined up by the potential at its inner atoms. They are the bulk material's, and lack a thin layer's confinement, though a monolayer's are those of the lone sheet. A crystal's have r²SCAN's shift from spin–orbit coupling, which nothing else has, and a glass's lie in the tails of its bands. Against 10 measured levels of dangling bonds at Si and SiC under SiO₂, HSE06 was 0.58 eV off on average (28% of the gap). That failed our check, as it did no better between like cases than predicting no change. On Si its +1/0 levels were on average 0.31 eV too low (28%), and its 0/−1 levels 0.13 eV too high (12%). On SiC those of a C adatom over a second-layer C, which may not be the measured centre, were 2.01 eV too high (62%). Against 46 measured levels of main-group defects in bulk crystals, placed in the middle of such stacks' channels, HSE06 gave a value for 43, and was 0.13 eV off on average (7% of the gap). That missed our marks, but beat predicting no change between like cases. Against 24 measured levels of transition metals placed likewise, HSE06 was 0.18 eV off on average (13% of the gap). That passed our check. Against 9 measured levels in insulators, which are less surely assigned, HSE06 gave a value for 7, and was 0.54 eV off on average (8% of the insulator's calculated gap), mostly too low. That missed our marks, but beat predicting no change between like cases. Against 36 measured valence offsets at insulators, HSE06 was 0.73 eV off on average (36% of their size), mostly too low. That missed our marks, but beat predicting no change between like cases. HSE06's isotropic hyperfine couplings were a median of 22% from 9 measured ones. That missed our marks, but beat predicting no change between like cases. On SiO₂ on strained Si₀.₅Ge₀.₅(001): The disorder of so small a cell leaves a built-in field of about 0.5 V/nm in the film, in HSE06, which shifts its levels with depth."}], "members": [{"member": "0%: a dangling bond on Si, backed by three Si (a centre of the Pb family), 0.9 Å into the Si from interface 1, Si(001) under SiO₂ (at H106), from the valence edge of Si", "HSE06": 0.85, "HISS": 1.19, "TASK": 0.57, "r²SCAN": 0.59}, {"member": "25%: a dangling bond on Si, backed by two Si and one Ge (a centre of the Pb family), 0.9 Å into the Si₀.₇₅Ge₀.₂₅ from interface 1, strained Si₀.₇₅Ge₀.₂₅(001) under SiO₂ (at H106), from the valence edge of Si₀.₇₅Ge₀.₂₅", "HSE06": 0.56, "HISS": 0.89, "TASK": 0.33, "r²SCAN": 0.33}, {"member": "50%: a dangling bond on Si, backed by two Si and one Ge (a centre of the Pb family), 0.9 Å into the Si₀.₅Ge₀.₅ from interface 1, strained Si₀.₅Ge₀.₅(001) under SiO₂ (at H106), from the valence edge of Si₀.₅Ge₀.₅", "HSE06": 0.3, "HISS": 0.62, "TASK": 0.09, "r²SCAN": 0.1}], "agreement": {"margin": 0.05, "HISS against HSE06": {"on_each_member's_sign": {"agree": 3, "disagree": 0}, "on_each_pair's_order": {"agree": 3, "disagree": 0}, "mean_difference": 0.33, "mean_absolute_difference_as_percent_of_the_mean_size": 57.9, "mean_absolute_difference_in_changes_between_members_as_percent_of_their_mean_size": 3.6}, "TASK against HSE06": {"on_each_member's_sign": {"agree": 3, "disagree": 0}, "on_each_pair's_order": {"agree": 3, "disagree": 0}, "mean_difference": -0.24, "mean_absolute_difference_as_percent_of_the_mean_size": 42.1, "mean_absolute_difference_in_changes_between_members_as_percent_of_their_mean_size": 12.7}, "r²SCAN against HSE06": {"on_each_member's_sign": {"agree": 3, "disagree": 0}, "on_each_pair's_order": {"agree": 3, "disagree": 0}, "mean_difference": -0.23, "mean_absolute_difference_as_percent_of_the_mean_size": 40.4, "mean_absolute_difference_in_changes_between_members_as_percent_of_their_mean_size": 10.9}}}, {"quantity": "the formation energy of charge +1, in eV, from the site with its H, with atoms exchanged with their elements and the Fermi level at the valence edge that each member names", "methods_and_checks": [{"for": ["0%: a dangling bond on Si, backed by three Si (a centre of the Pb family), 0.9 Å into the Si from interface 1, Si(001) under SiO₂ (at H106), from the valence edge of Si"], "about": "Plane-wave PAW DFT, with waves that fade out about a cutoff of 510 eV and end at 561, the one k-point (¼, ¼, ¼) and 0.01 eV of Gaussian smearing. The meta-GGA r²SCAN and the screened hybrid HSE06 each relaxed all the atoms, at a fixed lattice. Each cell is a periodic stack of 200 to 350 atoms or so, and a charge's images are corrected for in a model of layered dielectrics. Each charge has the lowest form that a search found near that site with the charge kept at the defect. Where a level lies outside the stack's gap, one of its charges is only metastable, and may lie several eV over a form that gives its carrier to the bands. A layer's band edges are calculated apart, in the same functional on a k-mesh, and lined up by the potential at its inner atoms. They are the bulk material's, and lack a thin layer's confinement, though a monolayer's are those of the lone sheet. A crystal's have r²SCAN's shift from spin–orbit coupling, which nothing else has, and a glass's lie in the tails of its bands. Against 10 measured levels of dangling bonds at Si and SiC under SiO₂, HSE06 was 0.58 eV off on average (28% of the gap). That failed our check, as it did no better between like cases than predicting no change. On Si its +1/0 levels were on average 0.31 eV too low (28%), and its 0/−1 levels 0.13 eV too high (12%). On SiC those of a C adatom over a second-layer C, which may not be the measured centre, were 2.01 eV too high (62%). Against 46 measured levels of main-group defects in bulk crystals, placed in the middle of such stacks' channels, HSE06 gave a value for 43, and was 0.13 eV off on average (7% of the gap). That missed our marks, but beat predicting no change between like cases. Against 24 measured levels of transition metals placed likewise, HSE06 was 0.18 eV off on average (13% of the gap). That passed our check. Against 9 measured levels in insulators, which are less surely assigned, HSE06 gave a value for 7, and was 0.54 eV off on average (8% of the insulator's calculated gap), mostly too low. That missed our marks, but beat predicting no change between like cases. Against 36 measured valence offsets at insulators, HSE06 was 0.73 eV off on average (36% of their size), mostly too low. That missed our marks, but beat predicting no change between like cases. HSE06's isotropic hyperfine couplings were a median of 22% from 9 measured ones. That missed our marks, but beat predicting no change between like cases. On SiO₂ on Si(001) (model 3): The disorder of so small a cell leaves a built-in field of about 0.5 V/nm in the film, in HSE06, which shifts its levels with depth."}, {"for": ["25%: a dangling bond on Si, backed by two Si and one Ge (a centre of the Pb family), 0.9 Å into the Si₀.₇₅Ge₀.₂₅ from interface 1, strained Si₀.₇₅Ge₀.₂₅(001) under SiO₂ (at H106), from the valence edge of Si₀.₇₅Ge₀.₂₅"], "about": "Plane-wave PAW DFT, with waves that fade out about a cutoff of 510 eV and end at 561, the one k-point (¼, ¼, ¼) and 0.01 eV of Gaussian smearing. The meta-GGA r²SCAN and the screened hybrid HSE06 each relaxed all the atoms, at a fixed lattice. Each cell is a periodic stack of 200 to 350 atoms or so, and a charge's images are corrected for in a model of layered dielectrics. Each charge has the lowest form that a search found near that site with the charge kept at the defect. Where a level lies outside the stack's gap, one of its charges is only metastable, and may lie several eV over a form that gives its carrier to the bands. A layer's band edges are calculated apart, in the same functional on a k-mesh, and lined up by the potential at its inner atoms. They are the bulk material's, and lack a thin layer's confinement, though a monolayer's are those of the lone sheet. A crystal's have r²SCAN's shift from spin–orbit coupling, which nothing else has, and a glass's lie in the tails of its bands. Against 10 measured levels of dangling bonds at Si and SiC under SiO₂, HSE06 was 0.58 eV off on average (28% of the gap). That failed our check, as it did no better between like cases than predicting no change. On Si its +1/0 levels were on average 0.31 eV too low (28%), and its 0/−1 levels 0.13 eV too high (12%). On SiC those of a C adatom over a second-layer C, which may not be the measured centre, were 2.01 eV too high (62%). Against 46 measured levels of main-group defects in bulk crystals, placed in the middle of such stacks' channels, HSE06 gave a value for 43, and was 0.13 eV off on average (7% of the gap). That missed our marks, but beat predicting no change between like cases. Against 24 measured levels of transition metals placed likewise, HSE06 was 0.18 eV off on average (13% of the gap). That passed our check. Against 9 measured levels in insulators, which are less surely assigned, HSE06 gave a value for 7, and was 0.54 eV off on average (8% of the insulator's calculated gap), mostly too low. That missed our marks, but beat predicting no change between like cases. Against 36 measured valence offsets at insulators, HSE06 was 0.73 eV off on average (36% of their size), mostly too low. That missed our marks, but beat predicting no change between like cases. HSE06's isotropic hyperfine couplings were a median of 22% from 9 measured ones. That missed our marks, but beat predicting no change between like cases. On SiO₂ on strained Si₀.₇₅Ge₀.₂₅(001): The disorder of so small a cell leaves a built-in field of about 0.5 V/nm in the film, in HSE06, which shifts its levels with depth. The alloy's order has two planes of pure Si and two of half Ge in turn, which a trend with depth will follow. The three planes beside interface 2 have no Ge."}, {"for": ["50%: a dangling bond on Si, backed by two Si and one Ge (a centre of the Pb family), 0.9 Å into the Si₀.₅Ge₀.₅ from interface 1, strained Si₀.₅Ge₀.₅(001) under SiO₂ (at H106), from the valence edge of Si₀.₅Ge₀.₅"], "about": "Plane-wave PAW DFT, with waves that fade out about a cutoff of 510 eV and end at 561, the one k-point (¼, ¼, ¼) and 0.01 eV of Gaussian smearing. The meta-GGA r²SCAN and the screened hybrid HSE06 each relaxed all the atoms, at a fixed lattice. Each cell is a periodic stack of 200 to 350 atoms or so, and a charge's images are corrected for in a model of layered dielectrics. Each charge has the lowest form that a search found near that site with the charge kept at the defect. Where a level lies outside the stack's gap, one of its charges is only metastable, and may lie several eV over a form that gives its carrier to the bands. A layer's band edges are calculated apart, in the same functional on a k-mesh, and lined up by the potential at its inner atoms. They are the bulk material's, and lack a thin layer's confinement, though a monolayer's are those of the lone sheet. A crystal's have r²SCAN's shift from spin–orbit coupling, which nothing else has, and a glass's lie in the tails of its bands. Against 10 measured levels of dangling bonds at Si and SiC under SiO₂, HSE06 was 0.58 eV off on average (28% of the gap). That failed our check, as it did no better between like cases than predicting no change. On Si its +1/0 levels were on average 0.31 eV too low (28%), and its 0/−1 levels 0.13 eV too high (12%). On SiC those of a C adatom over a second-layer C, which may not be the measured centre, were 2.01 eV too high (62%). Against 46 measured levels of main-group defects in bulk crystals, placed in the middle of such stacks' channels, HSE06 gave a value for 43, and was 0.13 eV off on average (7% of the gap). That missed our marks, but beat predicting no change between like cases. Against 24 measured levels of transition metals placed likewise, HSE06 was 0.18 eV off on average (13% of the gap). That passed our check. Against 9 measured levels in insulators, which are less surely assigned, HSE06 gave a value for 7, and was 0.54 eV off on average (8% of the insulator's calculated gap), mostly too low. That missed our marks, but beat predicting no change between like cases. Against 36 measured valence offsets at insulators, HSE06 was 0.73 eV off on average (36% of their size), mostly too low. That missed our marks, but beat predicting no change between like cases. HSE06's isotropic hyperfine couplings were a median of 22% from 9 measured ones. That missed our marks, but beat predicting no change between like cases. On SiO₂ on strained Si₀.₅Ge₀.₅(001): The disorder of so small a cell leaves a built-in field of about 0.5 V/nm in the film, in HSE06, which shifts its levels with depth."}], "members": [{"member": "0%: a dangling bond on Si, backed by three Si (a centre of the Pb family), 0.9 Å into the Si from interface 1, Si(001) under SiO₂ (at H106), from the valence edge of Si", "HSE06": 1.18, "HISS": 1.16, "r²SCAN": 1.26}, {"member": "25%: a dangling bond on Si, backed by two Si and one Ge (a centre of the Pb family), 0.9 Å into the Si₀.₇₅Ge₀.₂₅ from interface 1, strained Si₀.₇₅Ge₀.₂₅(001) under SiO₂ (at H106), from the valence edge of Si₀.₇₅Ge₀.₂₅", "HSE06": 1.38, "HISS": 1.39, "r²SCAN": 1.39}, {"member": "50%: a dangling bond on Si, backed by two Si and one Ge (a centre of the Pb family), 0.9 Å into the Si₀.₅Ge₀.₅ from interface 1, strained Si₀.₅Ge₀.₅(001) under SiO₂ (at H106), from the valence edge of Si₀.₅Ge₀.₅", "HSE06": 1.53, "HISS": 1.57}], "agreement": {"margin": 0.05, "all methods": {"on_each_member's_sign": {"agree": 3, "disagree": 0}, "on_each_pair's_order": {"agree": 3, "disagree": 0}}, "HISS against HSE06": {"on_each_member's_sign": {"agree": 3, "disagree": 0}, "on_each_pair's_order": {"agree": 3, "disagree": 0}, "mean_difference": 0.01, "mean_absolute_difference_as_percent_of_the_mean_size": 1.7, "mean_absolute_difference_in_changes_between_members_as_percent_of_their_mean_size": 17.1}, "r²SCAN against HSE06": {"on_each_member's_sign": {"agree": 2, "disagree": 0}, "on_each_pair's_order": {"agree": 1, "disagree": 0}, "mean_difference": 0.045, "mean_absolute_difference_as_percent_of_the_mean_size": 3.5, "mean_absolute_difference_in_changes_between_members_as_percent_of_their_mean_size": 35.0}}}, {"quantity": "the formation energy of charge 0, in eV, from the site with its H, with atoms exchanged with their elements", "methods_and_checks": [{"for": ["0%: a dangling bond on Si, backed by three Si (a centre of the Pb family), 0.9 Å into the Si from interface 1, Si(001) under SiO₂ (at H106), from the valence edge of Si"], "about": "Plane-wave PAW DFT, with waves that fade out about a cutoff of 510 eV and end at 561, the one k-point (¼, ¼, ¼) and 0.01 eV of Gaussian smearing. The meta-GGA r²SCAN and the screened hybrid HSE06 each relaxed all the atoms, at a fixed lattice. Each cell is a periodic stack of 200 to 350 atoms or so, and a charge's images are corrected for in a model of layered dielectrics. Each charge has the lowest form that a search found near that site with the charge kept at the defect. Where a level lies outside the stack's gap, one of its charges is only metastable, and may lie several eV over a form that gives its carrier to the bands. A layer's band edges are calculated apart, in the same functional on a k-mesh, and lined up by the potential at its inner atoms. They are the bulk material's, and lack a thin layer's confinement, though a monolayer's are those of the lone sheet. A crystal's have r²SCAN's shift from spin–orbit coupling, which nothing else has, and a glass's lie in the tails of its bands. Against 10 measured levels of dangling bonds at Si and SiC under SiO₂, HSE06 was 0.58 eV off on average (28% of the gap). That failed our check, as it did no better between like cases than predicting no change. On Si its +1/0 levels were on average 0.31 eV too low (28%), and its 0/−1 levels 0.13 eV too high (12%). On SiC those of a C adatom over a second-layer C, which may not be the measured centre, were 2.01 eV too high (62%). Against 46 measured levels of main-group defects in bulk crystals, placed in the middle of such stacks' channels, HSE06 gave a value for 43, and was 0.13 eV off on average (7% of the gap). That missed our marks, but beat predicting no change between like cases. Against 24 measured levels of transition metals placed likewise, HSE06 was 0.18 eV off on average (13% of the gap). That passed our check. Against 9 measured levels in insulators, which are less surely assigned, HSE06 gave a value for 7, and was 0.54 eV off on average (8% of the insulator's calculated gap), mostly too low. That missed our marks, but beat predicting no change between like cases. Against 36 measured valence offsets at insulators, HSE06 was 0.73 eV off on average (36% of their size), mostly too low. That missed our marks, but beat predicting no change between like cases. HSE06's isotropic hyperfine couplings were a median of 22% from 9 measured ones. That missed our marks, but beat predicting no change between like cases. On SiO₂ on Si(001) (model 3): The disorder of so small a cell leaves a built-in field of about 0.5 V/nm in the film, in HSE06, which shifts its levels with depth."}, {"for": ["25%: a dangling bond on Si, backed by two Si and one Ge (a centre of the Pb family), 0.9 Å into the Si₀.₇₅Ge₀.₂₅ from interface 1, strained Si₀.₇₅Ge₀.₂₅(001) under SiO₂ (at H106), from the valence edge of Si₀.₇₅Ge₀.₂₅"], "about": "Plane-wave PAW DFT, with waves that fade out about a cutoff of 510 eV and end at 561, the one k-point (¼, ¼, ¼) and 0.01 eV of Gaussian smearing. The meta-GGA r²SCAN and the screened hybrid HSE06 each relaxed all the atoms, at a fixed lattice. Each cell is a periodic stack of 200 to 350 atoms or so, and a charge's images are corrected for in a model of layered dielectrics. Each charge has the lowest form that a search found near that site with the charge kept at the defect. Where a level lies outside the stack's gap, one of its charges is only metastable, and may lie several eV over a form that gives its carrier to the bands. A layer's band edges are calculated apart, in the same functional on a k-mesh, and lined up by the potential at its inner atoms. They are the bulk material's, and lack a thin layer's confinement, though a monolayer's are those of the lone sheet. A crystal's have r²SCAN's shift from spin–orbit coupling, which nothing else has, and a glass's lie in the tails of its bands. Against 10 measured levels of dangling bonds at Si and SiC under SiO₂, HSE06 was 0.58 eV off on average (28% of the gap). That failed our check, as it did no better between like cases than predicting no change. On Si its +1/0 levels were on average 0.31 eV too low (28%), and its 0/−1 levels 0.13 eV too high (12%). On SiC those of a C adatom over a second-layer C, which may not be the measured centre, were 2.01 eV too high (62%). Against 46 measured levels of main-group defects in bulk crystals, placed in the middle of such stacks' channels, HSE06 gave a value for 43, and was 0.13 eV off on average (7% of the gap). That missed our marks, but beat predicting no change between like cases. Against 24 measured levels of transition metals placed likewise, HSE06 was 0.18 eV off on average (13% of the gap). That passed our check. Against 9 measured levels in insulators, which are less surely assigned, HSE06 gave a value for 7, and was 0.54 eV off on average (8% of the insulator's calculated gap), mostly too low. That missed our marks, but beat predicting no change between like cases. Against 36 measured valence offsets at insulators, HSE06 was 0.73 eV off on average (36% of their size), mostly too low. That missed our marks, but beat predicting no change between like cases. HSE06's isotropic hyperfine couplings were a median of 22% from 9 measured ones. That missed our marks, but beat predicting no change between like cases. On SiO₂ on strained Si₀.₇₅Ge₀.₂₅(001): The disorder of so small a cell leaves a built-in field of about 0.5 V/nm in the film, in HSE06, which shifts its levels with depth. The alloy's order has two planes of pure Si and two of half Ge in turn, which a trend with depth will follow. The three planes beside interface 2 have no Ge."}, {"for": ["50%: a dangling bond on Si, backed by two Si and one Ge (a centre of the Pb family), 0.9 Å into the Si₀.₅Ge₀.₅ from interface 1, strained Si₀.₅Ge₀.₅(001) under SiO₂ (at H106), from the valence edge of Si₀.₅Ge₀.₅"], "about": "Plane-wave PAW DFT, with waves that fade out about a cutoff of 510 eV and end at 561, the one k-point (¼, ¼, ¼) and 0.01 eV of Gaussian smearing. The meta-GGA r²SCAN and the screened hybrid HSE06 each relaxed all the atoms, at a fixed lattice. Each cell is a periodic stack of 200 to 350 atoms or so, and a charge's images are corrected for in a model of layered dielectrics. Each charge has the lowest form that a search found near that site with the charge kept at the defect. Where a level lies outside the stack's gap, one of its charges is only metastable, and may lie several eV over a form that gives its carrier to the bands. A layer's band edges are calculated apart, in the same functional on a k-mesh, and lined up by the potential at its inner atoms. They are the bulk material's, and lack a thin layer's confinement, though a monolayer's are those of the lone sheet. A crystal's have r²SCAN's shift from spin–orbit coupling, which nothing else has, and a glass's lie in the tails of its bands. Against 10 measured levels of dangling bonds at Si and SiC under SiO₂, HSE06 was 0.58 eV off on average (28% of the gap). That failed our check, as it did no better between like cases than predicting no change. On Si its +1/0 levels were on average 0.31 eV too low (28%), and its 0/−1 levels 0.13 eV too high (12%). On SiC those of a C adatom over a second-layer C, which may not be the measured centre, were 2.01 eV too high (62%). Against 46 measured levels of main-group defects in bulk crystals, placed in the middle of such stacks' channels, HSE06 gave a value for 43, and was 0.13 eV off on average (7% of the gap). That missed our marks, but beat predicting no change between like cases. Against 24 measured levels of transition metals placed likewise, HSE06 was 0.18 eV off on average (13% of the gap). That passed our check. Against 9 measured levels in insulators, which are less surely assigned, HSE06 gave a value for 7, and was 0.54 eV off on average (8% of the insulator's calculated gap), mostly too low. That missed our marks, but beat predicting no change between like cases. Against 36 measured valence offsets at insulators, HSE06 was 0.73 eV off on average (36% of their size), mostly too low. That missed our marks, but beat predicting no change between like cases. HSE06's isotropic hyperfine couplings were a median of 22% from 9 measured ones. That missed our marks, but beat predicting no change between like cases. On SiO₂ on strained Si₀.₅Ge₀.₅(001): The disorder of so small a cell leaves a built-in field of about 0.5 V/nm in the film, in HSE06, which shifts its levels with depth."}], "members": [{"member": "0%: a dangling bond on Si, backed by three Si (a centre of the Pb family), 0.9 Å into the Si from interface 1, Si(001) under SiO₂ (at H106), from the valence edge of Si", "HSE06": 1.17, "HISS": 1.24, "r²SCAN": 1.11}, {"member": "25%: a dangling bond on Si, backed by two Si and one Ge (a centre of the Pb family), 0.9 Å into the Si₀.₇₅Ge₀.₂₅ from interface 1, strained Si₀.₇₅Ge₀.₂₅(001) under SiO₂ (at H106), from the valence edge of Si₀.₇₅Ge₀.₂₅", "HSE06": 1.17, "HISS": 1.24, "r²SCAN": 1.11}, {"member": "50%: a dangling bond on Si, backed by two Si and one Ge (a centre of the Pb family), 0.9 Å into the Si₀.₅Ge₀.₅ from interface 1, strained Si₀.₅Ge₀.₅(001) under SiO₂ (at H106), from the valence edge of Si₀.₅Ge₀.₅", "HSE06": 1.16, "HISS": 1.23, "r²SCAN": 1.09}], "agreement": {"margin": 0.05, "all methods": {"on_each_member's_sign": {"agree": 3, "disagree": 0}, "on_each_pair's_order": {"agree": 0, "disagree": 0, "too_close_to_tell": 3}}, "HISS against HSE06": {"on_each_member's_sign": {"agree": 3, "disagree": 0}, "on_each_pair's_order": {"agree": 0, "disagree": 0, "too_close_to_tell": 3}, "mean_difference": 0.07, "mean_absolute_difference_as_percent_of_the_mean_size": 6.0, "mean_absolute_difference_in_changes_between_members_as_percent_of_their_mean_size": null}, "r²SCAN against HSE06": {"on_each_member's_sign": {"agree": 3, "disagree": 0}, "on_each_pair's_order": {"agree": 0, "disagree": 0, "too_close_to_tell": 3}, "mean_difference": -0.0633, "mean_absolute_difference_as_percent_of_the_mean_size": 5.4, "mean_absolute_difference_in_changes_between_members_as_percent_of_their_mean_size": null}}}, {"quantity": "the formation energy of charge −1, in eV, from the site with its H, with atoms exchanged with their elements and the Fermi level at the valence edge that each member names", "methods_and_checks": [{"for": ["0%: a dangling bond on Si, backed by three Si (a centre of the Pb family), 0.9 Å into the Si from interface 1, Si(001) under SiO₂ (at H106), from the valence edge of Si"], "about": "Plane-wave PAW DFT, with waves that fade out about a cutoff of 510 eV and end at 561, the one k-point (¼, ¼, ¼) and 0.01 eV of Gaussian smearing. The meta-GGA r²SCAN and the screened hybrid HSE06 each relaxed all the atoms, at a fixed lattice. Each cell is a periodic stack of 200 to 350 atoms or so, and a charge's images are corrected for in a model of layered dielectrics. Each charge has the lowest form that a search found near that site with the charge kept at the defect. Where a level lies outside the stack's gap, one of its charges is only metastable, and may lie several eV over a form that gives its carrier to the bands. A layer's band edges are calculated apart, in the same functional on a k-mesh, and lined up by the potential at its inner atoms. They are the bulk material's, and lack a thin layer's confinement, though a monolayer's are those of the lone sheet. A crystal's have r²SCAN's shift from spin–orbit coupling, which nothing else has, and a glass's lie in the tails of its bands. Against 10 measured levels of dangling bonds at Si and SiC under SiO₂, HSE06 was 0.58 eV off on average (28% of the gap). That failed our check, as it did no better between like cases than predicting no change. On Si its +1/0 levels were on average 0.31 eV too low (28%), and its 0/−1 levels 0.13 eV too high (12%). On SiC those of a C adatom over a second-layer C, which may not be the measured centre, were 2.01 eV too high (62%). Against 46 measured levels of main-group defects in bulk crystals, placed in the middle of such stacks' channels, HSE06 gave a value for 43, and was 0.13 eV off on average (7% of the gap). That missed our marks, but beat predicting no change between like cases. Against 24 measured levels of transition metals placed likewise, HSE06 was 0.18 eV off on average (13% of the gap). That passed our check. Against 9 measured levels in insulators, which are less surely assigned, HSE06 gave a value for 7, and was 0.54 eV off on average (8% of the insulator's calculated gap), mostly too low. That missed our marks, but beat predicting no change between like cases. Against 36 measured valence offsets at insulators, HSE06 was 0.73 eV off on average (36% of their size), mostly too low. That missed our marks, but beat predicting no change between like cases. HSE06's isotropic hyperfine couplings were a median of 22% from 9 measured ones. That missed our marks, but beat predicting no change between like cases. On SiO₂ on Si(001) (model 3): The disorder of so small a cell leaves a built-in field of about 0.5 V/nm in the film, in HSE06, which shifts its levels with depth."}, {"for": ["25%: a dangling bond on Si, backed by two Si and one Ge (a centre of the Pb family), 0.9 Å into the Si₀.₇₅Ge₀.₂₅ from interface 1, strained Si₀.₇₅Ge₀.₂₅(001) under SiO₂ (at H106), from the valence edge of Si₀.₇₅Ge₀.₂₅"], "about": "Plane-wave PAW DFT, with waves that fade out about a cutoff of 510 eV and end at 561, the one k-point (¼, ¼, ¼) and 0.01 eV of Gaussian smearing. The meta-GGA r²SCAN and the screened hybrid HSE06 each relaxed all the atoms, at a fixed lattice. Each cell is a periodic stack of 200 to 350 atoms or so, and a charge's images are corrected for in a model of layered dielectrics. Each charge has the lowest form that a search found near that site with the charge kept at the defect. Where a level lies outside the stack's gap, one of its charges is only metastable, and may lie several eV over a form that gives its carrier to the bands. A layer's band edges are calculated apart, in the same functional on a k-mesh, and lined up by the potential at its inner atoms. They are the bulk material's, and lack a thin layer's confinement, though a monolayer's are those of the lone sheet. A crystal's have r²SCAN's shift from spin–orbit coupling, which nothing else has, and a glass's lie in the tails of its bands. Against 10 measured levels of dangling bonds at Si and SiC under SiO₂, HSE06 was 0.58 eV off on average (28% of the gap). That failed our check, as it did no better between like cases than predicting no change. On Si its +1/0 levels were on average 0.31 eV too low (28%), and its 0/−1 levels 0.13 eV too high (12%). On SiC those of a C adatom over a second-layer C, which may not be the measured centre, were 2.01 eV too high (62%). Against 46 measured levels of main-group defects in bulk crystals, placed in the middle of such stacks' channels, HSE06 gave a value for 43, and was 0.13 eV off on average (7% of the gap). That missed our marks, but beat predicting no change between like cases. Against 24 measured levels of transition metals placed likewise, HSE06 was 0.18 eV off on average (13% of the gap). That passed our check. Against 9 measured levels in insulators, which are less surely assigned, HSE06 gave a value for 7, and was 0.54 eV off on average (8% of the insulator's calculated gap), mostly too low. That missed our marks, but beat predicting no change between like cases. Against 36 measured valence offsets at insulators, HSE06 was 0.73 eV off on average (36% of their size), mostly too low. That missed our marks, but beat predicting no change between like cases. HSE06's isotropic hyperfine couplings were a median of 22% from 9 measured ones. That missed our marks, but beat predicting no change between like cases. On SiO₂ on strained Si₀.₇₅Ge₀.₂₅(001): The disorder of so small a cell leaves a built-in field of about 0.5 V/nm in the film, in HSE06, which shifts its levels with depth. The alloy's order has two planes of pure Si and two of half Ge in turn, which a trend with depth will follow. The three planes beside interface 2 have no Ge."}, {"for": ["50%: a dangling bond on Si, backed by two Si and one Ge (a centre of the Pb family), 0.9 Å into the Si₀.₅Ge₀.₅ from interface 1, strained Si₀.₅Ge₀.₅(001) under SiO₂ (at H106), from the valence edge of Si₀.₅Ge₀.₅"], "about": "Plane-wave PAW DFT, with waves that fade out about a cutoff of 510 eV and end at 561, the one k-point (¼, ¼, ¼) and 0.01 eV of Gaussian smearing. The meta-GGA r²SCAN and the screened hybrid HSE06 each relaxed all the atoms, at a fixed lattice. Each cell is a periodic stack of 200 to 350 atoms or so, and a charge's images are corrected for in a model of layered dielectrics. Each charge has the lowest form that a search found near that site with the charge kept at the defect. Where a level lies outside the stack's gap, one of its charges is only metastable, and may lie several eV over a form that gives its carrier to the bands. A layer's band edges are calculated apart, in the same functional on a k-mesh, and lined up by the potential at its inner atoms. They are the bulk material's, and lack a thin layer's confinement, though a monolayer's are those of the lone sheet. A crystal's have r²SCAN's shift from spin–orbit coupling, which nothing else has, and a glass's lie in the tails of its bands. Against 10 measured levels of dangling bonds at Si and SiC under SiO₂, HSE06 was 0.58 eV off on average (28% of the gap). That failed our check, as it did no better between like cases than predicting no change. On Si its +1/0 levels were on average 0.31 eV too low (28%), and its 0/−1 levels 0.13 eV too high (12%). On SiC those of a C adatom over a second-layer C, which may not be the measured centre, were 2.01 eV too high (62%). Against 46 measured levels of main-group defects in bulk crystals, placed in the middle of such stacks' channels, HSE06 gave a value for 43, and was 0.13 eV off on average (7% of the gap). That missed our marks, but beat predicting no change between like cases. Against 24 measured levels of transition metals placed likewise, HSE06 was 0.18 eV off on average (13% of the gap). That passed our check. Against 9 measured levels in insulators, which are less surely assigned, HSE06 gave a value for 7, and was 0.54 eV off on average (8% of the insulator's calculated gap), mostly too low. That missed our marks, but beat predicting no change between like cases. Against 36 measured valence offsets at insulators, HSE06 was 0.73 eV off on average (36% of their size), mostly too low. That missed our marks, but beat predicting no change between like cases. HSE06's isotropic hyperfine couplings were a median of 22% from 9 measured ones. That missed our marks, but beat predicting no change between like cases. On SiO₂ on strained Si₀.₅Ge₀.₅(001): The disorder of so small a cell leaves a built-in field of about 0.5 V/nm in the film, in HSE06, which shifts its levels with depth."}], "members": [{"member": "0%: a dangling bond on Si, backed by three Si (a centre of the Pb family), 0.9 Å into the Si from interface 1, Si(001) under SiO₂ (at H106), from the valence edge of Si", "HSE06": 2.02, "HISS": 2.43, "r²SCAN": 1.7}, {"member": "25%: a dangling bond on Si, backed by two Si and one Ge (a centre of the Pb family), 0.9 Å into the Si₀.₇₅Ge₀.₂₅ from interface 1, strained Si₀.₇₅Ge₀.₂₅(001) under SiO₂ (at H106), from the valence edge of Si₀.₇₅Ge₀.₂₅", "HSE06": 1.73, "HISS": 2.13, "r²SCAN": 1.44}, {"member": "50%: a dangling bond on Si, backed by two Si and one Ge (a centre of the Pb family), 0.9 Å into the Si₀.₅Ge₀.₅ from interface 1, strained Si₀.₅Ge₀.₅(001) under SiO₂ (at H106), from the valence edge of Si₀.₅Ge₀.₅", "HSE06": 1.46, "HISS": 1.85, "r²SCAN": 1.19}], "agreement": {"margin": 0.05, "all methods": {"on_each_member's_sign": {"agree": 3, "disagree": 0}, "on_each_pair's_order": {"agree": 3, "disagree": 0}}, "HISS against HSE06": {"on_each_member's_sign": {"agree": 3, "disagree": 0}, "on_each_pair's_order": {"agree": 3, "disagree": 0}, "mean_difference": 0.4, "mean_absolute_difference_as_percent_of_the_mean_size": 23.0, "mean_absolute_difference_in_changes_between_members_as_percent_of_their_mean_size": 3.6}, "r²SCAN against HSE06": {"on_each_member's_sign": {"agree": 3, "disagree": 0}, "on_each_pair's_order": {"agree": 3, "disagree": 0}, "mean_difference": -0.293, "mean_absolute_difference_as_percent_of_the_mean_size": 16.9, "mean_absolute_difference_in_changes_between_members_as_percent_of_their_mean_size": 8.9}}}]}